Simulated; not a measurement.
{"material": "R-3m Bi(01-12) on P-3m1 Ag₂F(10-10)", "family": "joints between two conductors", "design": {"substrate": "Ag2F", "film": "Bi", "fit": 1}, "method": "One abrupt interface between two stoichiometric slabs in vacuum, at 0 K, with the film strained to the substrate. Indices are on the axes of each space group's standard setting. Each crystal was relaxed beforehand in r²SCAN+rVV10 in VASP. The learned potential PET-MAD ranked its faces and endings, and with D3 chose the arrangement, and but for magnetic metals and some other magnets set the film's thinning and inner displacements and each slab's far face, which DFT holds as they are. r²SCAN+rVV10 in our DFT code (PAW, 480 eV, dipole correction) relaxed up to 6 Å on each side of the interface, and the same atoms of each slab alone, for up to three pairs of endings. The values are those of the pair with the highest work of separation less the cost of its two cuts, which is the potential's less what the bare slabs gain in DFT.", "check_against_measurements": {"summary": "The works were compared with published values for 30 pairs. The 6 pairs of solid elements, whose values rest on estimated surface energies, were 0.27 J/m² off (root mean square), but the 24 of a metal on a carbide, nitride or boride, mostly measured as liquid drops and then raised by 28% (the median by which the solid metals' calculated surface energies exceed their liquids' measured surface tensions), were 1.3 J/m² too high on average, and their differences hardly beat predicting none (1.15 against 1.26 J/m²). The work functions of 41 faces, nearly all of elements, were 0.31 eV off, and 0.11 eV too low on average. Works between other compounds, and the distance, are unchecked. About a fifth of the library was added after this comparison: most of its magnets, ordered alloys and semimetals, every crystal of over 24 atoms, and those with Pr, Nd or a noble gas.", "properties": {"work of separation": {"bar": "missed, with an error in a change of 1.18 J/m², against a bar of 0.45 and 1.44 for predicting no change", "least_change_taken_as_resolved": "1.45 J/m²"}, "contact potential": {"bar": "missed, with an error in a change of 0.41 eV, against a bar of 0.30 and 0.82 for predicting no change", "least_change_taken_as_resolved": "0.45 eV"}}}, "warnings": ["So thin a slab of Bi(01-12) tends to pair its four planes into two bilayers, and then lacks the bulk's interior.", "Nothing tests how far the two crystals would react in time, or whether this interface could be grown. Other faces, endings or oxygen contents can give very different values."], "caution": "Some of these results are doubtful; see the notes after them.", "substrate": {"formula": "Ag2F", "space_group": "P-3m1", "lattice_lengths_A": [2.97, 2.97, 5.714], "face": "(10-10)", "cells_in_the_ending": 1, "outer_planes_before_relaxing": "Ag, F at 0.9 Å, Ag at 1.7 Å, Ag at 2.6 Å", "on_the_relaxed_bare_face": "each element's outermost atom lies at a depth of 0.0 Å for F and 0.2 Å for Ag", "bare_work_function_eV": 5.01}, "film": {"formula": "Bi", "space_group": "R-3m", "lattice_lengths_A": [4.524, 4.524, 12.052], "face": "(01-12)", "cells_in_the_ending": 1, "outer_planes_before_relaxing": "Bi₂, Bi₂ at 3.4 Å", "note": "The lattice lengths are the unstrained crystal's, and the bare levels the strained film's.", "bare_work_function_eV": 4.03}, "fit": "4 cells of Bi(01-12) on 5 of Ag₂F(10-10), with [20-2-1] along [1-21-3], in 84.8 Å² and 107 atoms; the film is strained by +0.7% and −2.8% in the plane and +0.8% along its normal", "values": {"work_of_separation_J_per_m2": 0.91, "shortest_distance_across_A": 2.71, "contact_potential_eV": -0.98}, "standard_errors": {"contact_potential_eV": 0.07}, "definitions": {"work_of_separation_J_per_m2": "The energy to part the interface into two relaxed slabs, with the film still strained.", "shortest_distance_across_A": "The shortest distance between an atom of the substrate and one of the film.", "contact_potential_eV": "The film's work function less the substrate's, on the bare faces that join.", "standard_errors": "Rough allowances for tied endings, a field in a slab, charge in r²SCAN's bands or a semimetal's gap on the k-mesh. They aren't statistical, and leave out the method's own error."}, "search": ["the learned potential PET-MAD, with D3's dispersion, relaxed 32 placings, and has a work of separation of 0.90 J/m² for this one", "Ag₂F ends, before relaxing and in one cell of its face, in Ag, F at 0.9 Å, Ag at 1.7 Å, Ag at 2.6 Å", "Bi ends, before relaxing and in one cell of its face, in Bi₂, Bi₂ at 3.4 Å"], "other_endings": [], "bonding": "shortest distance across 2.71 Å (Bi–F, the film's atom first); contacts within 1.17 times their covalent radii and 0.7 Å of both atoms' shortest: Bi–Ag 11.8 per nm² at 2.79–3.39 Å", "structure": {"cell_A": [[2.97, 5.714, 0.0], [-11.879, 5.714, 0.0], [0.0, 0.0, 38.4]], "symbols": "Ag F Ag Ag F Ag Ag F Ag Ag F Ag Ag F Ag Ag F Ag Ag F Ag Ag F Ag Ag F Ag Ag F Ag Ag F Ag Ag F Ag Ag F Ag Ag F Ag Ag F Ag Ag F Ag Ag F Ag Ag F Ag Ag F Ag Ag F Ag Ag F Ag Ag F Ag Ag F Ag Ag F Ag Ag F Ag Bi Bi Bi Bi Bi Bi Bi Bi Bi Bi Bi Bi Bi Bi Bi Bi Bi Bi Bi Bi Bi Bi Bi Bi Bi Bi Bi Bi Bi Bi Bi Bi", "substrate_atoms": 75, "positions_from_the_learned_potential_A": [[-7.43, 6.82, 7.57], [-5.94, 5.04, 7.4], [-7.43, 9.36, 8.58], [-8.91, 7.38, 9.87], [-7.42, 5.5, 10.33], [-5.94, 9.68, 11.42], [-7.42, 7.47, 12.3], [-5.94, 5.71, 13.16], [-7.42, 9.7, 14.0], [-8.91, 7.51, 14.86], [-7.42, 5.88, 15.85], [-5.9, 9.79, 16.51], [-7.42, 7.72, 17.55], [-8.87, 6.27, 18.72], [-7.5, 10.14, 18.85], [-4.46, 6.82, 7.57], [-2.97, 5.04, 7.4], [-7.43, 3.64, 8.58], [-5.94, 7.38, 9.87], [-4.45, 5.5, 10.33], [-5.94, 3.97, 11.42], [-4.45, 7.47, 12.3], [-2.97, 5.71, 13.16], [-7.43, 4.0, 14.0], [-5.93, 7.51, 14.89], [-4.44, 5.83, 15.84], [-5.95, 4.08, 16.51], [-4.44, 7.66, 17.51], [-5.94, 6.21, 18.56], [-7.43, 4.27, 18.99], [-1.49, 6.82, 7.57], [0.0, 5.04, 7.4], [-4.46, 3.64, 8.58], [-2.97, 7.38, 9.87], [-1.48, 5.5, 10.33], [-2.97, 3.97, 11.42], [-1.48, 7.47, 12.3], [-0.0, 5.71, 13.16], [-4.46, 3.99, 14.0], [-2.97, 7.51, 14.88], [-1.48, 5.85, 15.84], [-2.95, 4.06, 16.5], [-1.48, 7.65, 17.51], [-2.97, 6.27, 18.7], [-4.42, 4.32, 18.87], [-10.4, 6.82, 7.57], [-8.91, 5.04, 7.4], [1.48, 3.64, 8.58], [-0.0, 1.67, 9.87], [-10.39, 5.5, 10.33], [-8.91, 9.68, 11.42], [-10.39, 7.47, 12.3], [-8.91, 5.71, 13.16], [1.47, 3.99, 13.99], [-0.01, 1.8, 14.87], [-10.39, 5.82, 15.86], [-8.94, 9.78, 16.47], [-10.38, 7.63, 17.43], [0.04, 0.6, 18.72], [1.49, 4.17, 18.93], [-1.49, 1.1, 7.57], [-8.91, 10.76, 7.4], [-1.49, 3.64, 8.58], [-2.97, 1.67, 9.87], [1.49, 5.5, 10.33], [-0.0, 3.97, 11.42], [-1.48, 1.75, 12.3], [2.97, 5.71, 13.16], [-1.49, 4.0, 13.99], [-2.97, 1.79, 14.88], [1.49, 5.85, 15.84], [-0.02, 4.07, 16.52], [-1.5, 1.93, 17.53], [0.01, 6.14, 18.6], [-1.49, 4.26, 19.0], [-8.45, 6.47, 31.0], [0.13, 2.15, 30.84], [0.37, 2.16, 27.79], [-8.83, 6.41, 27.89], [1.92, 5.08, 24.57], [0.21, 2.43, 24.21], [0.38, 2.24, 21.06], [-8.89, 6.41, 21.36], [-2.51, 3.61, 31.0], [-5.81, 5.01, 30.84], [-5.57, 5.02, 27.79], [-2.89, 3.55, 27.89], [-4.11, 7.85, 24.22], [-5.92, 4.97, 24.48], [-5.71, 5.06, 21.41], [-3.05, 3.51, 21.38], [1.95, 5.04, 31.0], [-1.36, 6.44, 30.84], [-1.12, 6.44, 27.79], [1.57, 4.98, 27.89], [-2.54, 3.65, 24.53], [-1.42, 6.48, 24.33], [-1.06, 6.35, 21.29], [1.77, 5.33, 21.54], [-3.99, 7.9, 31.0], [-7.3, 9.29, 30.84], [-7.06, 9.3, 27.79], [-4.37, 7.84, 27.89], [-8.63, 6.35, 24.46], [-7.34, 9.3, 24.47], [-7.1, 8.95, 21.35], [-4.29, 7.75, 21.1]], "relaxed_positions_A": [[-7.43, 6.82, 7.57], [-5.94, 5.04, 7.4], [-7.43, 9.36, 8.58], [-8.91, 7.38, 9.87], [-7.42, 5.5, 10.33], [-5.94, 9.68, 11.42], [-7.42, 7.47, 12.3], [-5.94, 5.71, 13.16], [-7.41, 9.69, 13.98], [-8.9, 7.51, 14.86], [-7.43, 5.85, 15.79], [-5.9, 9.78, 16.51], [-7.42, 7.69, 17.54], [-8.88, 6.21, 18.66], [-7.48, 10.11, 18.83], [-4.46, 6.82, 7.57], [-2.97, 5.04, 7.4], [-7.43, 3.64, 8.58], [-5.94, 7.38, 9.87], [-4.45, 5.5, 10.33], [-5.94, 3.97, 11.42], [-4.45, 7.47, 12.3], [-2.97, 5.71, 13.16], [-7.42, 3.98, 13.99], [-5.93, 7.51, 14.89], [-4.44, 5.83, 15.8], [-5.95, 4.09, 16.54], [-4.43, 7.64, 17.53], [-5.96, 6.13, 18.44], [-7.43, 4.25, 19.01], [-1.49, 6.82, 7.57], [0.0, 5.04, 7.4], [-4.46, 3.64, 8.58], [-2.97, 7.38, 9.87], [-1.48, 5.5, 10.33], [-2.97, 3.97, 11.42], [-1.48, 7.47, 12.3], [0.0, 5.71, 13.16], [-4.46, 3.98, 14.0], [-2.97, 7.52, 14.89], [-1.49, 5.82, 15.77], [-2.96, 4.06, 16.51], [-1.48, 7.62, 17.49], [-2.94, 6.18, 18.62], [-4.41, 4.26, 18.9], [-10.4, 6.82, 7.57], [-8.91, 5.04, 7.4], [1.48, 3.64, 8.58], [-0.0, 1.67, 9.87], [-10.39, 5.5, 10.33], [-8.91, 9.68, 11.42], [-10.39, 7.47, 12.3], [-8.91, 5.71, 13.16], [1.48, 3.98, 13.98], [-0.01, 1.8, 14.87], [-10.39, 5.81, 15.79], [-8.93, 9.76, 16.46], [-10.39, 7.61, 17.43], [-0.03, 0.5, 18.63], [1.51, 4.17, 18.91], [-1.49, 1.1, 7.57], [-8.91, 10.76, 7.4], [-1.49, 3.64, 8.58], [-2.97, 1.67, 9.87], [1.49, 5.5, 10.33], [-0.0, 3.97, 11.42], [-1.48, 1.75, 12.3], [2.97, 5.71, 13.16], [-1.49, 3.98, 13.98], [-2.97, 1.8, 14.87], [1.49, 5.83, 15.78], [-0.02, 4.06, 16.52], [-1.51, 1.91, 17.5], [0.0, 6.04, 18.46], [-1.47, 4.2, 19.0], [-8.43, 6.5, 31.03], [0.14, 2.18, 30.87], [0.38, 2.19, 27.82], [-8.82, 6.44, 27.92], [1.91, 5.12, 24.66], [0.13, 2.29, 24.34], [0.43, 2.33, 21.09], [-8.92, 6.39, 21.37], [-2.49, 3.64, 31.03], [-5.8, 5.04, 30.87], [-5.56, 5.05, 27.82], [-2.88, 3.58, 27.92], [-4.11, 7.87, 24.35], [-5.91, 4.98, 24.51], [-5.63, 5.04, 21.42], [-2.99, 3.5, 21.42], [1.96, 5.07, 31.03], [-1.35, 6.47, 30.87], [-1.1, 6.47, 27.82], [1.58, 5.01, 27.92], [-2.55, 3.65, 24.61], [-1.41, 6.48, 24.35], [-1.1, 6.39, 21.27], [1.65, 5.23, 21.59], [-3.98, 7.93, 31.03], [-7.29, 9.32, 30.87], [-7.04, 9.33, 27.82], [-4.36, 7.87, 27.92], [-8.6, 6.4, 24.5], [-7.37, 9.27, 24.53], [-7.1, 9.04, 21.38], [-4.36, 7.8, 21.17]], "largest_force_eV_per_A": 0.066}, "notes_on_the_results": {"warnings": ["Bi has few states at its Fermi level, which its faces, strain or doping can therefore move, and it's calculated without spin–orbit coupling. On this k-mesh its slab shows a gap of 0.14 eV, within which that level is unsure, and the standard errors allow half of it."]}, "run_times": ["structure search with the learned potential PET-MAD and D3 (107 atoms): 230 s on 16 vCPUs (AMD EPYC).", "r²SCAN+rVV10 relaxation of a slab in our DFT code, 3 runs (32 to 107 atoms): 61 to 447 s each on 16 vCPUs (AMD EPYC, Intel Xeon).", "r²SCAN+rVV10 single point of a slab in our DFT code (107 atoms): 448 s on 60 vCPUs (Intel Xeon).", "r²SCAN+rVV10 single point of a slab in our DFT code, 2 runs (32 to 75 atoms): 176 to 262 s each on 16 vCPUs (Intel Xeon)."]}